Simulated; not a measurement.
{"formula": "InAs", "space_group": "F-43m", "property": "relaxed structure and ground state", "method": {"name": "r²SCAN+D4", "program": "dft", "in_general": "The crystal is relaxed with density functional theory in a plane-wave PAW code, using r²SCAN+D4, with spin. That is r²SCAN, a meta-GGA functional, with the D4 correction for dispersion forces. DFT starts from a learned potential's guess (PET-MAD or PET-OMat) where that lies near the starting structure, and from the starting structure too where the guess goes far. A few collinear magnetic orders are tried wherever a moment survives, and the relaxation keeps the starting symmetry unless such an order lowers it. All this is at 0 K, for perfectly ordered crystals, without zero-point energy, spin–orbit coupling or a Hubbard U. D4 adds an attraction between pairs of atoms, whose strength goes by their elements, their numbers of neighbours and their estimated charges, and a term for triples. For many elements the pairs' strength can change abruptly with the number of neighbours, which put steps of up to 40 meV per atom in the energies of their measured crystals as we scaled the cells. Such steps turned up with Be, Na, Mg, K, Ca, Cr, Mn, Fe, Co, Ni, Rb, Sr, Tc, Ru, Pd, In, Sn, Cs, Ba, Eu, Re, Os, Tl and Pb, though seldom with some of them. Smaller ones, of up to about 7 meV per atom, also turned up with some of the other elements, most often Mo and W."}, "notes": ["The dispersion term of r²SCAN+D4 can change abruptly with an atom's number of neighbours. As we scaled measured crystals' cells, this put steps of up to 8 meV per atom in the energies of some with In. We didn't check this crystal or its elements' references for such a step. One could make its cell and energy wrong."], "structure": {"cell": {"a": 6.088}, "sites": [["In", "4a", 0, 0, 0], ["As", "4c", 0.25, 0.25, 0.25]], "relaxed_in": "r²SCAN+D4", "starting_structure": "a measured one from the Crystallography Open Database", "before_relaxation": {"space_group": "F-43m", "cell": {"a": 6.048}, "sites": [["In", "4a", 0, 0, 0], ["As", "4c", 0.25, 0.25, 0.25]]}}, "values": {"volume_Å3_per_atom": 28.21, "density_g_per_cm3": 5.58, "formation_energy_eV_per_atom": -0.378, "band_gap_eV": 0.14, "least_direct_gap_eV": 0.14, "magnetic_order": "none"}, "measured": ["Measured at an unlisted temperature: a = 6.048 Å (Iandelli, Gazzetta Chimica Italiana 71, 58, 1941; COD 1537448). Cells that old were often given in kX units, and so may be 0.2% too short. The relaxed volume is 2.0% larger."], "notes_on_the_results": {"notes": ["Relaxed InAs: space group F-43m, 2 atoms in the primitive cell, 28.21 Å³ per atom, 5.58 g/cm³", "Neighbours: In has 4 As at 2.64 Å [InAs₄ tetrahedron]. As has 4 In at 2.64 Å.", "Formation energy: −0.378 eV per atom, from fcc In (space group Fm-3m, not its usual form) and grey As (space group R-3m).", "Magnetism: no moments survive from a start with parallel spins.", "Band gap (r²SCAN+D4): 0.14 eV, direct, at Γ."]}, "run_times": {"this_calculation": ["The learned potential PET-MAD, first guess at the structure, which DFT may not use (2 atoms): 10 s on 4 vCPUs (AMD EPYC).", "r²SCAN+D4 single point, 4 runs (2 atoms): from 1 s (6×6×6 k-mesh, light settings) to 9 s (6×6×6 k-mesh, spin-polarised) on 4 vCPUs (Intel Xeon), summing to 15 s.", "r²SCAN+D4 relaxation (2 atoms, 12×12×12 k-mesh, 4 steps): 42 s on 4 vCPUs (Intel Xeon).", "r²SCAN+D4 single point with band energies, 3 runs (2 atoms, 7×7×7 k-mesh): from 2 s (bands at 8 k-points) to 7 s (bands at 83 k-points) on 4 vCPUs (Intel Xeon), summing to 13 s.", "Together these used 5.3 vCPU-minutes."]}}